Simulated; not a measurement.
{"formula": "PtSnS", "space_group": "Pca2_1", "property": "spin–orbit splittings at the band edges", "method": {"name": "r²SCAN with spin–orbit coupling", "program": "dft", "known_error": "In our tests on 11 semiconductors with no atom heavier than tellurium, r²SCAN's split-off energies were typically 5% under the measured ones (in Carrier and Wei, arXiv:cond-mat/0403409), while its gaps are usually too narrow, and its spin splittings have had only one test against measurement (Sakano et al., arXiv:1205.3005)."}, "notes": ["The bands, and so the gap, were made self-consistent with spin–orbit coupling, with no atom moved.", "Coordinates of k are in the reciprocal axes of the conventional cell."], "structure": {"cell": {"a": 6.166, "b": 6.173, "c": 6.144}, "sites": [["Pt", "4a", 0.0072, 0.2359, 0], ["Sn", "4a", 0.1164, 0.6334, 0.1131], ["S", "4a", 0.1196, 0.1278, 0.3788]], "relaxed_in": "r²SCAN", "starting_structure": "a calculated one from the Open Quantum Materials Database"}, "values": {"r²SCAN_gap_without_the_coupling_eV": 0.75, "r²SCAN_gap_with_the_coupling_eV": 0.76, "valence_top_at": "near k = (0, 0.22, 0)", "conduction_bottom_at": "near k = (0.4, 0.5, 0.38)", "valence_spin_splitting_meV": 62, "conduction_spin_splitting_meV": 63}, "ground_state": {"method": "r²SCAN", "program": "dft", "energy_above_hull_meV_per_atom": 0, "magnetic_order": "none"}, "notes_on_the_results": {"notes": ["Without the coupling, neither edge is a threefold level that lies clear of the other bands, so no split-off energy is given.", "Spins at the valence edge: the band's two branches lie 62 meV apart, with their spins along [1 0 0]. The edge is a valley away from the k-points at which time reversal makes them meet, so it has no Rashba coefficient. Of such points the band comes nearest to the edge at the zone-boundary point k = (0.5, 0.5, 0), 147 meV lower, near which its branches part by 2αk, with α of 1.17 eV Å along [1 0 0], 0.39 along [0 0 1], and next to nothing at right angles to both.", "Spins at the conduction edge: the band's two branches lie 63 meV apart. The edge lies 0.161 Å⁻¹ from the zone-boundary point k = (0.5, 0.5, 0.5), where time reversal makes them meet, and 479 meV lower than the band there. That is more than the splitting, so the edge has been moved by something else, and no Rashba coefficient describes it.", "The remaining notes are on the crystal's structure and ground state.", "At its size, the gap in r²SCAN is typically 20 to 40% too narrow, by our tests, and can be under half the real one."]}, "run_times": {"this_property": ["r²SCAN+SOC single point with band energies (12 atoms, 54 k-points, with a search for the band edges): 5.7 min on 16 vCPUs (AMD EPYC)."]}}